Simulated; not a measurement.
{"material": "amorphous Zn₀.₈B₀.₂O₁.₁ on Si", "family": "amorphous insulators on silicon, germanium and other cubic channels", "design": {"channel": "Si", "host": "Zn", "guest": "B", "share": 0.2, "nitrogen": 0}, "what": "one cell of amorphous Zn₀.₈B₀.₂O₁.₁", "formula": "Zn56B14O77", "method": "Quenched from the melt with the learned potential PET-MAD, which also gave the vibrations, and relaxed with its cell in r²SCAN (our DFT code). The gap with vibrations is from one snapshot, so its difference from the gap at rest is noisy. A gap is at Γ. It passes over one filled level for every 20 anions, and up to as many empty ones that are spread over fewer than ten atoms. The optical permittivity is from r²SCAN in VASP.", "check_against_measurements": {"summary": "This method failed its check, against internal photoemission from one group on 12 channels and photoemission from seven groups on silicon. Between channels, a change in the insulator's conduction edge over the channel's valence edge was 0.68 eV off (root mean square), where 0.5 was allowed and predicting no change gives 0.70. A change of insulator was 0.69 eV off for electrons, against 0.64, and 0.87 for holes, against 0.92. Without silica, both were about twice as far off as predicting no change. Against internal photoemission, the conduction edges of insulators other than silica lay 0.5 eV too low on silicon, on average, and 0.5 eV too high on germanium. Barriers for holes were 0.7 eV too high on average, and Al₂O₃'s and HfO₂'s on silicon 0.9 to 2.3 eV too high. Nine of the alloy channels weren't compared, SiGe among them. The channel's gap, which the barrier for electrons subtracts, is unchecked, as are the density, the permittivity and the bonds.", "properties": {}}, "caveats": ["By our own rule, a cell is partly crystallised if its cations' strongest Bragg peak is over half a perfect crystal's. Glassy ones have 0.15 to 0.4 of it, and some lie between.", "The hybrid's gaps of these glasses can miss those of real films by about 2 eV either way. Silica's is 9.9 eV against a measured 8.9 (Afanas'ev and Stesmans, 2000)."], "quench_ps": 15.3, "partly_crystallised": false, "density_g_cm3": 4.505, "optical_permittivity_zz": 3.332, "gap_ev": {"r2scan": 1.93, "hse06": 3.191, "dielectric_dependent_pbe0": 4.413, "dielectric_dependent_pbe0_with_vibrations": 4.16}, "cations": {"B": {"anions_around": 3.0, "median_bond_angstrom": 1.374}, "Zn": {"anions_around": 3.964, "median_bond_angstrom": 1.974}}, "largest_force_left_ev_angstrom": 0.054, "structure_from_learned_potential": {"lattice_angstrom": [[12.424, 0.0, 0.0], [0.0, 12.424, 0.0], [0.0, 0.0, 12.424]], "sites_fractional": [["O", 0.9886, 0.9986, 0.0539], ["O", 0.5229, 0.7028, 0.4347], ["Zn", 0.9666, 0.0817, 0.3449], ["O", 0.8587, 0.1973, 0.3595], ["Zn", 0.0436, 0.9096, 0.9355], ["O", 0.1784, 0.709, 0.3766], ["O", 0.1786, 0.4246, 0.4252], ["O", 0.2513, 0.8574, 0.6388], ["Zn", 0.6357, 0.7209, 0.3232], ["O", 0.891, 0.3985, 0.9168], ["Zn", 0.0583, 0.6281, 0.1291], ["Zn", 0.5553, 0.3925, 0.9227], ["O", 0.9672, 0.7925, 0.8639], ["Zn", 0.7129, 0.2444, 0.151], ["O", 0.1053, 0.3114, 0.05], ["Zn", 0.7029, 0.1764, 0.3927], ["Zn", 0.6701, 0.4481, 0.6783], ["O", 0.4452, 0.5296, 0.5749], ["O", 0.0089, 0.9125, 0.6265], ["O", 0.5013, 0.0656, 0.0134], ["B", 0.6011, 0.2299, 0.5944], ["Zn", 0.8299, 0.6772, 0.2032], ["B", 0.4442, 0.7774, 0.4262], ["Zn", 0.3807, 0.0352, 0.1073], ["O", 0.9595, 0.6616, 0.6488], ["Zn", 0.2407, 0.2594, 0.0965], ["O", 0.2048, 0.5293, 0.589], ["Zn", 0.8706, 0.0757, 0.1227], ["O", 0.3666, 0.7788, 0.5099], ["O", 0.7411, 0.6123, 0.3077], ["O", 0.5913, 0.3421, 0.5934], ["Zn", 0.0583, 0.4142, 0.9487], ["Zn", 0.4392, 0.5073, 0.7311], ["O", 0.8254, 0.4136, 0.6744], ["Zn", 0.0776, 0.8107, 0.3249], ["Zn", 0.0302, 0.4894, 0.3371], ["O", 0.4542, 0.8309, 0.7966], ["Zn", 0.7437, 0.0239, 0.841], ["Zn", 0.5917, 0.0681, 0.2192], ["B", 0.1624, 0.2004, 0.2995], ["O", 0.1199, 0.0054, 0.8447], ["O", 0.4553, 0.2634, 0.8697], ["O", 0.0737, 0.1568, 0.2464], ["Zn", 0.8625, 0.5455, 0.9531], ["O", 0.224, 0.2786, 0.2531], ["Zn", 0.8227, 0.7538, 0.9158], ["O", 0.4394, 0.0761, 0.2561], ["Zn", 0.7802, 0.906, 0.3024], ["Zn", 0.7112, 0.9193, 0.0729], ["O", 0.3789, 0.4479, 0.2035], ["Zn", 0.5935, 0.8587, 0.8641], ["Zn", 0.273, 0.2806, 0.456], ["Zn", 0.2174, 0.8201, 0.1219], ["Zn", 0.6445, 0.6943, 0.0815], ["Zn", 0.2376, 0.975, 0.734], ["O", 0.1364, 0.913, 0.2225], ["O", 0.1183, 0.5191, 0.2181], ["O", 0.8059, 0.3689, 0.4183], ["O", 0.4155, 0.3017, 0.4105], ["O", 0.3588, 0.8806, 0.0769], ["O", 0.6164, 0.2278, 0.2681], ["O", 0.5236, 0.1662, 0.6316], ["O", 0.7108, 0.0635, 0.1226], ["O", 0.7906, 0.6236, 0.8237], ["Zn", 0.4788, 0.0904, 0.8532], ["O", 0.2095, 0.3376, 0.5896], ["O", 0.741, 0.892, 0.926], ["Zn", 0.9369, 0.3636, 0.7679], ["Zn", 0.5732, 0.6345, 0.5641], ["O", 0.1666, 0.107, 0.6579], ["B", 0.6333, 0.9407, 0.4308], ["B", 0.3549, 0.3011, 0.8332], ["Zn", 0.03, 0.0464, 0.7152], ["Zn", 0.976, 0.7937, 0.7135], ["Zn", 0.412, 0.9937, 0.3845], ["O", 0.288, 0.7058, 0.2105], ["O", 0.9485, 0.2105, 0.7304], ["O", 0.7881, 0.1793, 0.8424], ["O", 0.5479, 0.9563, 0.4995], ["B", 0.1927, 0.4339, 0.5346], ["O", 0.8605, 0.2315, 0.1029], ["O", 0.3699, 0.6587, 0.7686], ["B", 0.422, 0.3984, 0.1137], ["O", 0.3436, 0.016, 0.8432], ["O", 0.973, 0.7298, 0.2207], ["O", 0.0207, 0.5637, 0.9887], ["B", 0.875, 0.3083, 0.3551], ["B", 0.2585, 0.673, 0.314], ["O", 0.9522, 0.3537, 0.2921], ["Zn", 0.2391, 0.4445, 0.2759], ["Zn", 0.3593, 0.8777, 0.9168], ["O", 0.1898, 0.6127, 0.8163], ["O", 0.5811, 0.4823, 0.8007], ["O", 0.2653, 0.2371, 0.84], ["O", 0.7965, 0.6543, 0.047], ["O", 0.2519, 0.7758, 0.8772], ["O", 0.4366, 0.8439, 0.3387], ["O", 0.0302, 0.0129, 0.4681], ["O", 0.4099, 0.2839, 0.1169], ["Zn", 0.4286, 0.7984, 0.1861], ["Zn", 0.8357, 0.581, 0.675], ["O", 0.6991, 0.1916, 0.5504], ["O", 0.9911, 0.8259, 0.455], ["Zn", 0.2272, 0.102, 0.9112], ["O", 0.0899, 0.3816, 0.7917], ["O", 0.6513, 0.299, 0.0126], ["Zn", 0.7963, 0.3145, 0.563], ["B", 0.0078, 0.9157, 0.5169], ["O", 0.6639, 0.0235, 0.3601], ["O", 0.5858, 0.725, 0.9442], ["Zn", 0.6354, 0.6262, 0.8384], ["Zn", 0.3176, 0.6102, 0.5147], ["Zn", 0.7912, 0.5332, 0.4287], ["Zn", 0.5633, 0.0189, 0.6375], ["Zn", 0.1585, 0.2534, 0.7188], ["O", 0.7159, 0.816, 0.185], ["Zn", 0.4724, 0.396, 0.509], ["O", 0.093, 0.7817, 0.0407], ["B", 0.3035, 0.8686, 0.5465], ["B", 0.4574, 0.7309, 0.7567], ["O", 0.5354, 0.6864, 0.1938], ["Zn", 0.1754, 0.0593, 0.512], ["B", 0.2705, 0.6862, 0.8209], ["Zn", 0.1187, 0.0438, 0.1389], ["Zn", 0.0842, 0.6862, 0.9108], ["Zn", 0.9882, 0.6785, 0.5009], ["Zn", 0.2, 0.4779, 0.7427], ["O", 0.1909, 0.1644, 0.3992], ["O", 0.7099, 0.5634, 0.5691], ["O", 0.6916, 0.8482, 0.4186], ["O", 0.8775, 0.0375, 0.759], ["O", 0.5486, 0.6906, 0.7096], ["O", 0.2438, 0.1037, 0.0677], ["Zn", 0.4309, 0.5858, 0.2302], ["O", 0.3295, 0.5964, 0.3576], ["O", 0.4715, 0.4526, 0.0367], ["B", 0.8722, 0.1471, 0.7764], ["O", 0.3423, 0.403, 0.7894], ["Zn", 0.4536, 0.2426, 0.2749], ["Zn", 0.5213, 0.2139, 0.0231], ["O", 0.9006, 0.9771, 0.2499], ["O", 0.9444, 0.5527, 0.4388], ["Zn", 0.9878, 0.869, 0.1493], ["Zn", 0.9994, 0.2905, 0.1569], ["O", 0.3013, 0.9631, 0.4868], ["O", 0.5971, 0.0036, 0.7865], ["Zn", 0.8017, 0.2817, 0.9582]]}, "structure_after_r2scan": {"lattice_angstrom": [[12.108, 0.287, -0.317], [0.287, 12.435, 0.123], [-0.317, 0.123, 12.366]], "sites_fractional": [["O", 0.9951, 0.9959, 0.0612], ["O", 0.5171, 0.706, 0.4297], ["Zn", 0.9718, 0.0605, 0.3477], ["O", 0.8695, 0.1852, 0.3793], ["Zn", 0.0453, 0.9109, 0.9409], ["O", 0.2182, 0.6813, 0.3886], ["O", 0.1787, 0.4258, 0.4318], ["O", 0.2395, 0.8623, 0.6255], ["Zn", 0.6365, 0.6974, 0.3337], ["O", 0.8823, 0.4081, 0.9296], ["Zn", 0.08, 0.6118, 0.141], ["Zn", 0.5606, 0.3872, 0.9089], ["O", 0.9591, 0.8003, 0.867], ["Zn", 0.7129, 0.2472, 0.1575], ["O", 0.0965, 0.2948, 0.0507], ["Zn", 0.709, 0.1795, 0.4035], ["Zn", 0.6513, 0.4514, 0.6569], ["O", 0.4206, 0.5539, 0.5794], ["O", 0.9999, 0.9001, 0.6299], ["O", 0.506, 0.0539, 0.0013], ["B", 0.567, 0.2567, 0.5608], ["Zn", 0.8866, 0.6533, 0.2892], ["B", 0.4397, 0.7873, 0.4208], ["Zn", 0.3865, 0.031, 0.1049], ["O", 0.9597, 0.643, 0.6661], ["Zn", 0.2427, 0.2488, 0.091], ["O", 0.1768, 0.5308, 0.5927], ["Zn", 0.8708, 0.0702, 0.1211], ["O", 0.3718, 0.7941, 0.5105], ["O", 0.753, 0.5985, 0.3153], ["O", 0.5544, 0.3659, 0.5678], ["Zn", 0.0548, 0.4123, 0.9594], ["Zn", 0.4229, 0.5064, 0.7294], ["O", 0.8081, 0.4266, 0.6749], ["Zn", 0.1095, 0.7971, 0.3424], ["Zn", 0.0422, 0.47, 0.3456], ["O", 0.4443, 0.8411, 0.7931], ["Zn", 0.7334, 0.0305, 0.8184], ["Zn", 0.5993, 0.0768, 0.2341], ["B", 0.1855, 0.1882, 0.3127], ["O", 0.1048, 0.0054, 0.8388], ["O", 0.4555, 0.2563, 0.8538], ["O", 0.0902, 0.1414, 0.2675], ["Zn", 0.8615, 0.5583, 0.9673], ["O", 0.2444, 0.253, 0.2493], ["Zn", 0.8171, 0.7674, 0.9248], ["O", 0.4417, 0.0802, 0.2534], ["Zn", 0.7608, 0.9048, 0.2625], ["Zn", 0.646, 0.9666, 0.0383], ["O", 0.37, 0.4442, 0.1702], ["Zn", 0.5931, 0.8547, 0.8474], ["Zn", 0.3283, 0.2559, 0.4983], ["Zn", 0.238, 0.8108, 0.1374], ["Zn", 0.6583, 0.7048, 0.0862], ["Zn", 0.2253, 0.9373, 0.7549], ["O", 0.1533, 0.9008, 0.2365], ["O", 0.1253, 0.4856, 0.221], ["O", 0.8289, 0.3573, 0.4467], ["O", 0.3969, 0.3356, 0.3841], ["O", 0.3729, 0.8736, 0.0839], ["O", 0.616, 0.2355, 0.2752], ["O", 0.4788, 0.1899, 0.56], ["O", 0.7085, 0.079, 0.1264], ["O", 0.7852, 0.6352, 0.83], ["Zn", 0.462, 0.0891, 0.8357], ["O", 0.2367, 0.3419, 0.5993], ["O", 0.7255, 0.9084, 0.9151], ["Zn", 0.9195, 0.3814, 0.78], ["Zn", 0.556, 0.6475, 0.57], ["O", 0.1306, 0.1276, 0.6529], ["B", 0.6456, 0.9367, 0.4219], ["B", 0.3481, 0.3028, 0.8329], ["Zn", 0.0151, 0.041, 0.7007], ["Zn", 0.9671, 0.7811, 0.717], ["Zn", 0.4106, 0.0012, 0.3834], ["O", 0.2852, 0.6723, 0.2072], ["O", 0.9104, 0.2356, 0.7096], ["O", 0.7932, 0.1768, 0.8522], ["O", 0.5605, 0.9529, 0.4896], ["B", 0.1953, 0.4312, 0.5394], ["O", 0.8652, 0.2295, 0.1154], ["O", 0.3628, 0.6697, 0.766], ["B", 0.417, 0.3923, 0.0873], ["O", 0.3312, 0.0134, 0.8472], ["O", 0.004, 0.72, 0.2344], ["O", 0.0289, 0.5631, 0.9959], ["B", 0.8895, 0.2946, 0.3765], ["B", 0.2861, 0.6377, 0.3137], ["O", 0.9605, 0.339, 0.3091], ["Zn", 0.2633, 0.4172, 0.2879], ["Zn", 0.3673, 0.8755, 0.9285], ["O", 0.1843, 0.6269, 0.8205], ["O", 0.5761, 0.4842, 0.7903], ["O", 0.2582, 0.2415, 0.844], ["O", 0.8101, 0.6764, 0.0555], ["O", 0.2438, 0.7978, 0.8591], ["O", 0.4226, 0.8519, 0.3311], ["O", 0.0527, 0.9804, 0.4659], ["O", 0.4104, 0.2771, 0.0952], ["Zn", 0.4892, 0.8212, 0.1894], ["Zn", 0.8179, 0.5902, 0.6835], ["O", 0.6735, 0.2074, 0.5554], ["O", 0.0402, 0.7897, 0.4794], ["Zn", 0.2117, 0.1035, 0.9045], ["O", 0.0776, 0.3868, 0.7936], ["O", 0.6529, 0.2935, 0.0086], ["Zn", 0.8106, 0.2947, 0.5892], ["B", 0.0307, 0.8885, 0.5256], ["O", 0.6866, 0.026, 0.3686], ["O", 0.5829, 0.7279, 0.9444], ["Zn", 0.6288, 0.6209, 0.8464], ["Zn", 0.2893, 0.635, 0.5259], ["Zn", 0.7984, 0.5188, 0.4498], ["Zn", 0.553, 0.0498, 0.6062], ["Zn", 0.149, 0.2644, 0.7149], ["O", 0.6421, 0.8636, 0.1587], ["Zn", 0.4411, 0.4541, 0.4644], ["O", 0.1064, 0.7851, 0.0451], ["B", 0.3106, 0.8828, 0.5495], ["B", 0.45, 0.7404, 0.7549], ["O", 0.5474, 0.6721, 0.1919], ["Zn", 0.1755, 0.0663, 0.5232], ["B", 0.2628, 0.7005, 0.8157], ["Zn", 0.1284, 0.0361, 0.1511], ["Zn", 0.0777, 0.6894, 0.9224], ["Zn", 0.0315, 0.6364, 0.5347], ["Zn", 0.1816, 0.4886, 0.7537], ["O", 0.2217, 0.168, 0.4175], ["O", 0.6992, 0.5761, 0.5628], ["O", 0.6905, 0.8404, 0.3897], ["O", 0.8569, 0.0561, 0.7259], ["O", 0.5458, 0.7037, 0.7123], ["O", 0.2412, 0.0924, 0.0628], ["Zn", 0.4308, 0.5796, 0.1895], ["O", 0.3637, 0.558, 0.3472], ["O", 0.4659, 0.4469, 0.0115], ["B", 0.855, 0.1596, 0.7635], ["O", 0.3314, 0.4096, 0.7998], ["Zn", 0.4436, 0.2485, 0.2673], ["Zn", 0.5277, 0.2045, 0.0105], ["O", 0.9007, 0.96, 0.2487], ["O", 0.951, 0.5656, 0.4241], ["Zn", 0.0004, 0.8595, 0.1563], ["Zn", 0.0077, 0.283, 0.172], ["O", 0.323, 0.9843, 0.5073], ["O", 0.5825, 0.027, 0.7562], ["Zn", 0.8106, 0.28, 0.9672]]}, "run_times": ["r²SCAN and HSE06 on the channel's crystal in our DFT code (8 atoms): 26 s on 16 vCPUs (Intel Xeon).", "melt, quench and vibrations of the glass with PET-MAD, 6 runs (147 atoms): 1,580 to 2,356 s each on 4 vCPUs (Intel Xeon).", "r²SCAN relaxation of the glass in our DFT code, 6 runs (147 atoms): 173 to 1,139 s each on 16 vCPUs (AMD EPYC, Intel Xeon).", "levels of the glass in our DFT code, once with HSE06 and twice with dielectric-dependent PBE0, 6 runs (147 atoms): 688 to 1,293 s each on 16 vCPUs (AMD EPYC, Intel Xeon).", "melt and quench of the insulator on the channel with PET-MAD, 10 runs (251 atoms): 679 to 1,970 s each on 16 vCPUs (AMD EPYC, Intel Xeon).", "r²SCAN relaxation of the stack in our DFT code, 10 runs (251 atoms): 156 to 364 s each on 16 vCPUs (AMD EPYC, Intel Xeon)."]}